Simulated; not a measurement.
{"formula": "TaVGaC", "space_group": "P6_3/mmc", "property": "random alloy", "of": {"alloy": "(Ta1-xVx)2GaC", "x": 0.5}, "method": {"name": "r²SCAN on a special quasirandom cell of 56 atoms, at 0 K and without the entropy of mixing", "program": "The DFT code, and icet 4.0 for the arrangement", "known_error": "We have no test on such alloys, and in our tests on eight alloys of two metals, the mixing energy missed the measured or fitted one by 17 meV per atom on average, and by 48 in Cu–Au."}, "notes": ["Neither end member was found to have moments, and the cell was calculated without spin.", "The distances are means over each shared site's 3 nearest atoms.", "The formation energy is relative to bcc Ta, bcc V, α-Ga and graphite."], "structure": {"cell": {"a": 3.026, "c": 13.181}, "sites": [[{"Ta": 0.5, "V": 0.5}, "4f", "1/3", "2/3", 0.5881], ["Ga", "2c", "1/3", "2/3", 0.25], ["C", "2a", 0, 0, 0]], "relaxed_in": "r²SCAN", "starting_structure": "one between the relaxed Ta2GaC and V2GaC, both begun in the structure of Ta2GaC, which is a calculated one from the Materials Project"}, "values": {"mixing_energy_meV_per_atom": 22.2, "interaction_parameter_eV_per_shared_site": 0.177, "formation_energy_eV_per_atom": -0.56, "density_g_per_cm3": 9.96, "volume_Å3_per_atom": 13.07, "volume_above_vegards_law_percent": 1.1, "mean_nearest_neighbour_distances_Å": {"Ta–C": 2.15, "V–C": 2.05}}, "ground_state": {"method": "r²SCAN", "program": "dft", "energy_above_hull_meV_per_atom": 24}, "notes_on_the_results": {"notes": ["The mixing energy takes the end members on the cell's own k-points, and would be 21.9 meV per atom with them on their usual meshes. In our tests on small cells of metals, the k-points left errors of up to 4 meV per atom in the mixing energy.", "The structure is the supercell's average, in Ta2GaC's symmetry, and the atoms lie up to 0.17 Å from its sites. A learned potential took the relaxation's first steps, and DFT finished it."]}, "run_times": {"this_property": ["r²SCAN single point, 5 runs (8 atoms): from 5 s (363 k-points, light settings) to 18 s (1,024 k-points) on 4 vCPUs (Intel Xeon), summing to 50 s.", "r²SCAN relaxation (8 atoms, 432 k-points, 6 steps): 11 s on 4 vCPUs (Intel Xeon).", "r²SCAN single point with band energies (8 atoms, 507 k-points, bands at 164 k-points): 15 s on 4 vCPUs (Intel Xeon 6975P-C).", "r²SCAN single point with density of states (8 atoms, 300 k-points, 2,400-point k-mesh for the density of states): 9 s on 4 vCPUs (Intel Xeon 6975P-C).", "r²SCAN+SOC single point with density of states (8 atoms, 300 k-points, 2,400-point k-mesh for the density of states): 32 s on 4 vCPUs (AMD EPYC).", "The learned potential PET-OMat, first guess at the structure, which DFT may not use (8 atoms): 10 s on 4 vCPUs (AMD EPYC).", "r²SCAN single point, 9 runs (8 atoms): from 10 s (128 k-points, spin-polarised) to 24 s (432 k-points, spin-polarised, light settings) on 4 vCPUs (Intel Xeon), summing to 2.3 min.", "r²SCAN single point, 5 runs: from 11 s (16 atoms, 216 k-points, spin-polarised, light settings) to 4.5 min (56 atoms, 126 k-points) on 16 vCPUs (Intel Xeon), summing to 5.8 min.", "r²SCAN relaxation (8 atoms, 507 k-points, 6 steps): 17 s on 4 vCPUs (Intel Xeon).", "r²SCAN relaxation, 2 runs (4 steps): 10 s (8 atoms, 1,156 k-points) and 5.5 min (56 atoms, 75 k-points) on 16 vCPUs (Intel Xeon).", "r²SCAN single point with band energies (8 atoms, 588 k-points, bands at 216 k-points): 18 s on 4 vCPUs (Intel Xeon).", "The learned potential PET-MAD, relaxations of the shaken end members, with the choice of their supercell (56 atoms): 23 s on 4 vCPUs (Intel Xeon).", "icet and the learned potential PET-MAD, search for a special quasirandom structure, and its relaxation to start DFT from (56 atoms): 37 s on 4 vCPUs (AMD EPYC).", "Together these used 3.4 vCPU-hours.", "Of these, the runs added for a random alloy's supercell (methods run: r²SCAN, a learned potential) used 3.4 vCPU-hours.", "A calculation may also rest on runs that weren't added for it.", "Its runs, timed or not, include those on its pure end members."]}}